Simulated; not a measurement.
{"formula": "VMoRuPt", "space_group": "Pmmm", "property": "electric field gradients and quadrupole couplings", "method": {"name": "r²SCAN", "program": "dft", "known_error": "These runs use's own PAW data, which differ from the ground state's."}, "notes": ["The gradients are for atoms at rest. Vzz is the tensor's principal value of largest size. A coupling is the size of eQVzz/h, for the isotope's tabulated quadrupole moment Q (Stone, IAEA, INDC(NDS)-0833, 2021).", "Spin–orbit coupling is left out, which can move the gradients at and beside Pt. In our tests it moved some heavy elements' by next to nothing, and Bi's in Bi₂Se₃ by over half.", "We haven't compared a gradient at Pt with measurement, so the known error doesn't cover it."], "caution": "Some of these results are doubtful; see the notes after them.", "values": {"sites": {"V": {"Vzz_1e21_V_per_m2": 1.74, "asymmetry": 0.54, "isotope": "51V", "quadrupole_coupling_size_MHz": 2.19, "highest_NQR_line_MHz": 0.455}, "Mo": {"Vzz_1e21_V_per_m2": -1.27, "asymmetry": 0.11, "isotope": "95Mo", "quadrupole_coupling_size_MHz": 0.675, "highest_NQR_line_MHz": 0.202}, "Ru": {"Vzz_1e21_V_per_m2": 2.45, "asymmetry": 0.75, "isotope": "101Ru", "quadrupole_coupling_size_MHz": 27.3, "highest_NQR_line_MHz": 7.52}, "Pt": {"Vzz_1e21_V_per_m2": -5.43, "asymmetry": 0.33, "Vzz_axis": "along c"}}}, "structure": {"cell": {"a": 3.808, "b": 3.815, "c": 3.928}, "sites": [["V", "1a", 0, 0, 0], ["Mo", "1d", 0.5, 0, 0.5], ["Ru", "1g", 0, 0.5, 0.5], ["Pt", "1f", 0.5, 0.5, 0]], "relaxed_in": "r²SCAN", "starting_structure": "a calculated one from the Alexandria database"}, "ground_state": {"method": "r²SCAN", "program": "dft", "energy_above_hull_meV_per_atom": 61, "magnetic_order": "none"}, "notes_on_the_results": {"notes": ["By Löwdin's projections in the DFT code, Pt's d orbitals hold 8.79 electrons, and dxy + dx²−y² − (dxz + dyz)/2 − dz² is 0.00, with z along the axis of Vzz. These counts move charge from anions to cations, so they compare only between sites with like neighbours, and to about 0.03 electron. A positive imbalance makes Vzz more positive, but uneven p orbitals, which aren't counted, often outweigh it.", "The gradient at Pt is what is left of large parts that cancel.", "At V, Mo and Ru, a coarser mesh of k-points may change the gradient by up to a quarter, or by 0.04 × 10²¹ V/m² where it is small."]}, "run_times": {"this_property": ["r²SCAN single point with electric field gradients (4 atoms, 17,640 k-points): 3.5 min on 4 vCPUs (Intel Xeon).", "r²SCAN single point with electric field gradients on a coarser k-mesh as a check (4 atoms, 6,750 k-points): 60 s on 4 vCPUs (Intel Xeon).", "r²SCAN single point (4 atoms, 3,718 k-points): 31 s on 4 vCPUs (AMD EPYC).", "Together these used 20 vCPU-minutes."]}}